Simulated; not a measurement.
{"formula": "ZnAu2O4", "space_group": "I4_1/amd", "property": "dielectric response", "method": {"name": "r²SCAN perturbation theory, at 0 K", "program": "dft", "known_error": "In our tests against measurements, in r²SCAN, electronic permittivities over 5, in transition metals' compounds, were typically 16% too high (12 crystals), and static ones under 20 in those compounds were 13% off (10, mostly measured at room temperature)."}, "notes": ["In our tests on crystals that have gaps under 1.5 eV and no Pb or Bi, the electronic permittivity was up to 40% off.", "The indices and the reflectance, at normal incidence, hold well below the gap and above the vibrations, and the polarisability is by Clausius and Mossotti's relation. A single permittivity is a mean over directions, and the single index and the reflectance follow from the mean electronic permittivity. The principal indices are listed lowest first, and the birefringence is their spread.", "Tensors have x along a and y in the plane of a and b, and a Born tensor is that of the atom at its site's listed position, with a row for each direction of the field.", "The listed frequencies are harmonic, at Γ and transverse, with each degenerate set given once. Stability away from Γ wasn't calculated.", "The values leave out spin–orbit coupling.", "The remaining notes are on the crystal's structure and ground state.", "The gap of an oxide of Zn, Cd, In or tetravalent Sn in r²SCAN is often half the real one."], "caution": "Some of these results are doubtful; see the notes after them.", "structure": {"origin_choice": 2, "cell": {"a": 5.85, "c": 11.588}, "sites": [["Zn", "4a", 0, 0.75, 0.125], ["Au", "8d", 0, 0, 0.5], ["O", "16h", 0, 0.0238, 0.221]], "relaxed_in": "r²SCAN", "starting_structure": "a guess, made by putting other elements into another crystal's structure, and relaxing or resizing it with learned potentials"}, "values": {"static_permittivity": 8.24, "electronic_permittivity": 5.57, "ionic_permittivity": 2.67, "refractive_index": 2.36, "principal_refractive_indices": [1.956, 2.538, 2.538], "birefringence": 0.582, "reflectance_below_the_gap": 0.164, "electronic_polarisability_Å3_per_formula_unit": 14.3, "static_permittivity_tensor": [[9.66, 0, 0], [0, 9.66, 0], [0, 0, 5.4]], "electronic_permittivity_tensor": [[6.44, 0, 0], [0, 6.44, 0], [0, 0, 3.83]], "born_charges_e": [{"site": "Zn", "mean": 2.56, "tensor": [[2.69, 0, 0], [0, 2.69, 0], [0, 0, 2.29]]}, {"site": "Au", "mean": 2.23, "tensor": [[1.73, 0, 0], [0, 4.38, 0.85], [0, 0.57, 0.57]]}, {"site": "O", "mean": -1.75, "tensor": [[-2.5, 0, 0], [0, -1.9, -0.52], [0, -0.58, -0.86]]}], "infrared_active_frequencies_cm-1": [55, 106, 157, 188, 272, 284, 298, 575, 659, 666], "permittivity_that_each_adds": [0.13, 0.04, 0.2, 0.61, 0.02, 0.23, 0.02, 1.14, 0.08, 0.21], "other_optical_frequencies_cm-1": [95, 109, 118, 151, 157, 161, 196, 238, 263, 302, 534, 535, 543, 556, 577, 609, 658, 678, 708], "highest_polar_longitudinal_frequency_cm-1": 702}, "ground_state": {"method": "r²SCAN", "program": "dft", "energy_above_hull_meV_per_atom": 91, "magnetic_order": "none"}, "notes_on_the_results": {"notes": ["The k-mesh may be coarse for the vibrations. It wasn't refined further, since a small error in their forces would change the static permittivity by under 4%.", "Of the 2.67 that the ions add to the mean permittivity, 1.14 comes from the vibration at 575 cm⁻¹ (kinetic energy 87% O and 13% Au), 0.61 from that at 188 cm⁻¹ (64% Zn, 22% O and 14% Au) and 0.23 from that at 284 cm⁻¹ (66% O, 24% Au and 10% Zn). The lowest vibration that adds 0.1 or more is at 55 cm⁻¹ (81% Au and 10% O), and adds 0.13. The polar vibrations' mean frequency, weighted by what each adds and taken over inverse squares, is 184 cm⁻¹.", "The lowest optical vibration's kinetic energy is 81% Au and 10% O, and the highest one's 96% O.", "The structure's symmetry forbids piezoelectricity.", "The remaining notes are on the crystal's structure and ground state.", "The crystal lies 91 meV per atom above another structure of this formula, one from our own calculations in space group C2/m."]}, "run_times": {"this_property": ["r²SCAN DFPT Γ-point phonons, permittivity and Born charges with their ground state (14 atoms, 75 k-points, further k-points of its own for the field's response): 35 s on 16 vCPUs (Intel Xeon)."]}}